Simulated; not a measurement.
{"material": "amorphous SiO₂/largely crystalline HfO₂ with an oxide layer of 50% Ge and 50% Ti", "family": "dipole layers between amorphous silica and largely crystalline hafnia", "design": {"dopant": "Ge", "codopant": "Ti", "share": 50}, "added_cations_1e14_per_cm2": {"Ge": 3.63, "Ti": 3.63}, "method": "Learned potentials made this structure. NEP89 quenched the two films, and PET-MAD relaxed them, and then, with every mass set to 25 u, melted the middle of the stack at 5000 K, held it at 3200 K for 4.5 ps, cooled it to 1400 K in 9 ps and then to 100 K, and relaxed it. r²SCAN at 500 eV (PAW, Γ point, dipole correction) then relaxed it for up to 12 steps, towards 0.12 eV/Å. Atoms tagged 0 stayed where the potentials put them, and those tagged 2 moved as one body. The undoped stacks' and crystalline oxides' values were calculated beforehand in the DFT code, with the same PAW files. A threshold shift is the vacuum step of a blank, which is the same stack with a layer of HfO₂, less this stack's.", "check_against_measurements": "This method missed its check: for six elements, differences between mean shifts were 0.32 V off, where 0.25 was allowed and predicting no change gives 0.44. That supports a large change's direction, and not its size. The other quantities are unchecked. No measured shift was compared for Ge. Measured with Ti alone, in other stacks: about +0.25 V for 1 nm of its oxide (Maeng et al., Applied Physics Letters 96, 082905, 2010).", "limits": "There is no silicon channel, gate metal or fixed charge, and the layer was put at the interface by hand. The potentials have no explicit long-range electrostatics. PET-MAD's energies favour large dipoles more than r²SCAN's do, so it probably exaggerates differences between layers. The slab's free faces can set its gap. The melt's height is fixed by an assumed volume for each oxide, which the added thickness mostly repeats.", "note": "This is one small glass. Its step scatters from glass to glass by 0.6 to 1.2 V, depending on the layer, so only the mean of many is a prediction. A state's shares are as the DFT code divides it among the atoms, and another division would give other shares.", "zero_of_the_shifts": "The blank only adds HfO₂ to HfO₂, which should shift nothing, yet its vacuum step lies 0.26 ± 0.05 V from that of the stack with no layer, for an unknown cause. So the zero of these shifts is unsure by about that much, and those from the blank were mostly more negative than the measured ones. This layer's mean shift is negative from the blank and positive from the stack with no layer, so the calculation doesn't show which way it moves a threshold.", "threshold_shift_of_all_cells_V": {"mean": -0.12, "standard_error": 0.07, "cells": 124, "mean_from_the_stack_with_no_layer": 0.134}, "r2SCAN": {"vacuum_step_hafnia_less_silica_eV": -1.737, "slab_gap_eV": 2.599, "highest_filled_state_shares": {"Si": 0.02, "O": 0.93, "Hf": 0.0, "Ge": 0.01, "Ti": 0.04}, "lowest_empty_state_shares": {"Si": 0.01, "O": 0.2, "Hf": 0.02, "Ge": 0.01, "Ti": 0.76}, "threshold_shift_V": 0.345, "largest_force_left_eV_per_angstrom": 0.152, "dopants": {"Ge": {"effective_coordination_number": 3.95, "oxygen_bond_angstrom": 1.748, "share_of_its_oxygens_on_Si": 0.29, "share_of_its_oxygens_on_Hf": 0.29}, "Ti": {"effective_coordination_number": 4.4, "oxygen_bond_angstrom": 1.878, "share_of_its_oxygens_on_Si": 0.37, "share_of_its_oxygens_on_Hf": 0.37}}, "Si_O_Si_bridges": 43, "oxygens_on_one_Si": 10, "O_O_bonds": 0}, "structure_from_the_learned_potentials": {"cell_angstrom": [10.5, 10.5, 29.0], "elements": "Si O O O O O O O O O Si Si O Si O O O O O Si O O Si Si Si O O Si O O O O O Si Si Si Si O O O Si O Si O O Si O Si O O O O O O O Si Si O O Si O Si Si O O Si O O O O O Si Hf Hf O Hf Hf O O O Hf O Hf O O O O O O O O O O O Hf Hf O O O O O O O O O O O Hf O O O Hf O Hf Hf O Hf O O Hf O Hf Hf O O Hf O O Hf O O Hf Hf O Hf O O O Hf O Hf O O Hf O O O O O O O Ge Ti O O Ti O Ge O O O Ge Ti Ti O Ge O O", "tags": "010010000000111110100001100110100011110101010110101010110010011000011110111212122212222222211122112221121221121212111212122211122111212111121221111111111111111111111111", "positions_angstrom": [[1.001, 0.464, 6.399], [0.846, 9.463, 10.21], [0.733, 9.462, 5.773], [10.414, 1.648, 6.058], [2.812, 10.348, 12.368], [9.079, 9.995, 8.737], [3.467, 5.588, 7.612], [7.79, 6.24, 5.411], [2.524, 7.428, 5.786], [0.857, 7.606, 7.724], [3.625, 1.691, 6.863], [9.263, 5.832, 5.994], [10.291, 5.628, 12.565], [6.278, 8.881, 14.13], [10.309, 1.266, 10.275], [1.8, 4.144, 13.924], [7.212, 6.501, 11.706], [1.061, 4.887, 7.961], [4.824, 2.112, 10.131], [0.24, 6.236, 8.354], [2.949, 3.075, 7.35], [9.174, 3.035, 8.091], [0.988, 7.881, 6.122], [6.529, 5.655, 10.498], [3.876, 7.205, 13.601], [4.939, 6.402, 5.463], [7.831, 2.153, 6.033], [4.233, 3.492, 10.734], [0.252, 6.266, 9.962], [4.55, 7.909, 7.543], [4.689, 10.069, 10.565], [6.599, 3.22, 8.091], [0.977, 0.293, 8.005], [2.572, 4.368, 8.224], [9.303, 1.958, 11.348], [0.039, 0.002, 9.293], [0.156, 6.76, 11.504], [7.406, 9.031, 10.602], [10.41, 6.859, 5.402], [6.898, 9.331, 15.552], [3.802, 6.824, 6.578], [8.072, 2.501, 10.412], [9.294, 2.764, 6.467], [7.72, 4.9, 9.684], [5.089, 1.95, 6.195], [7.89, 7.979, 11.738], [4.029, 8.084, 12.256], [7.906, 3.385, 9.068], [3.667, 3.246, 12.255], [3.947, 0.714, 8.096], [5.298, 5.794, 17.082], [9.305, 6.053, 7.618], [3.037, 4.073, 9.766], [6.349, 5.993, 7.573], [3.845, 5.678, 13.118], [3.362, 4.193, 13.535], [7.565, 9.588, 9.067], [6.233, 4.165, 5.636], [8.673, 1.092, 12.536], [6.339, 5.727, 5.966], [6.504, 0.295, 8.841], [4.98, 0.672, 9.387], [4.253, 9.695, 12.089], [2.498, 0.951, 5.951], [7.126, 8.416, 8.048], [6.422, 2.822, 6.504], [9.533, 4.225, 5.742], [9.463, 7.848, 11.541], [5.702, 6.873, 9.783], [5.441, 4.546, 10.907], [5.354, 9.944, 13.305], [5.906, 7.376, 8.278], [1.69, 2.719, 19.427], [8.561, 2.673, 19.333], [6.676, 1.711, 18.944], [8.802, 7.057, 23.17], [8.748, 8.158, 16.135], [1.798, 8.311, 21.585], [3.502, 9.4, 19.972], [1.801, 0.337, 21.78], [3.55, 9.723, 22.069], [5.3, 8.311, 21.587], [7.275, 5.425, 17.998], [0.054, 5.907, 23.593], [3.55, 3.1, 23.54], [8.801, 5.585, 21.784], [0.051, 8.347, 23.542], [5.299, 3.061, 21.584], [7.047, 3.099, 23.54], [7.05, 8.35, 23.545], [3.552, 0.66, 23.594], [1.924, 9.838, 15.456], [1.775, 4.163, 17.971], [7.159, 9.392, 20.061], [3.551, 4.472, 22.069], [0.051, 9.722, 22.072], [0.189, 6.952, 19.678], [4.378, 4.048, 14.89], [0.051, 3.099, 23.538], [7.05, 0.66, 23.598], [1.801, 3.062, 21.584], [1.898, 6.643, 17.592], [0.193, 4.248, 19.983], [3.551, 5.91, 23.596], [6.951, 4.205, 19.692], [8.8, 8.312, 21.587], [5.303, 0.336, 21.78], [10.356, 0.122, 18.26], [8.996, 4.171, 18.069], [5.3, 5.586, 21.781], [3.662, 4.361, 19.882], [7.05, 9.722, 22.074], [1.293, 9.094, 17.802], [1.802, 7.057, 23.167], [5.027, 2.7, 19.528], [8.982, 6.686, 17.822], [6.973, 0.418, 17.109], [8.8, 0.335, 21.785], [5.666, 9.705, 17.923], [5.301, 1.807, 23.168], [5.706, 1.511, 16.108], [8.8, 1.808, 23.169], [5.3, 7.057, 23.17], [7.049, 5.91, 23.594], [3.386, 1.696, 19.639], [5.344, 8.531, 19.444], [6.865, 7.022, 19.209], [0.051, 0.66, 23.594], [1.802, 1.809, 23.167], [0.055, 7.522, 15.615], [10.42, 9.49, 19.938], [1.96, 8.104, 19.426], [7.049, 4.473, 22.069], [8.764, 1.302, 17.806], [0.052, 4.473, 22.068], [1.324, 1.353, 17.492], [6.996, 4.089, 16.368], [6.937, 4.486, 13.973], [8.712, 8.052, 19.539], [1.803, 5.587, 21.777], [0.164, 5.437, 18.367], [3.547, 8.35, 23.539], [8.8, 3.061, 21.585], [3.536, 5.373, 18.1], [9.611, 4.157, 14.8], [4.397, 3.391, 17.634], [10.272, 3.062, 12.066], [10.446, 1.676, 19.632], [2.863, 7.44, 14.825], [3.799, 7.046, 19.202], [0.079, 9.952, 13.11], [1.685, 1.03, 15.78], [1.272, 9.386, 11.982], [8.685, 9.234, 17.873], [5.41, 7.417, 14.315], [6.125, 5.558, 15.22], [9.419, 9.996, 15.598], [0.132, 4.144, 13.374], [8.126, 1.747, 15.082], [7.468, 6.597, 15.764], [7.598, 8.538, 13.243], [7.998, 3.457, 15.0], [1.652, 8.14, 16.082], [9.552, 0.634, 14.174], [0.447, 1.67, 14.724], [4.458, 2.66, 16.044], [1.452, 7.55, 12.055], [3.097, 1.898, 15.32]]}, "structure_after_r2SCAN": {"cell_angstrom": [10.5, 10.5, 29.0], "elements": "Si O O O O O O O O O Si Si O Si O O O O O Si O O Si Si Si O O Si O O O O O Si Si Si Si O O O Si O Si O O Si O Si O O O O O O O Si Si O O Si O Si Si O O Si O O O O O Si Hf Hf O Hf Hf O O O Hf O Hf O O O O O O O O O O O Hf Hf O O O O O O O O O O O Hf O O O Hf O Hf Hf O Hf O O Hf O Hf Hf O O Hf O O Hf O O Hf Hf O Hf O O O Hf O Hf O O Hf O O O O O O O Ge Ti O O Ti O Ge O O O Ge Ti Ti O Ge O O", "tags": "010010000000111110100001100110100011110101010110101010110010011000011110111212122212222222211122112221121221121212111212122211122111212111121221111111111111111111111111", "positions_angstrom": [[1.001, 0.464, 6.399], [0.801, 9.411, 10.212], [0.733, 9.462, 5.773], [10.414, 1.648, 6.058], [2.732, 10.536, 12.176], [9.079, 9.995, 8.737], [3.467, 5.588, 7.612], [7.79, 6.24, 5.411], [2.524, 7.428, 5.786], [0.857, 7.606, 7.724], [3.625, 1.691, 6.863], [9.263, 5.832, 5.994], [10.184, 5.346, 12.312], [6.072, 8.905, 13.975], [10.323, 1.305, 10.194], [1.692, 4.137, 13.814], [7.134, 6.501, 11.708], [1.061, 4.887, 7.961], [4.847, 2.09, 10.106], [0.24, 6.236, 8.354], [2.949, 3.075, 7.35], [9.174, 3.035, 8.091], [0.988, 7.881, 6.122], [6.504, 5.636, 10.487], [3.616, 7.211, 13.393], [4.939, 6.402, 5.463], [7.831, 2.153, 6.033], [4.225, 3.463, 10.665], [0.22, 6.314, 9.944], [4.55, 7.909, 7.543], [4.639, 10.012, 10.433], [6.599, 3.22, 8.091], [0.977, 0.293, 8.005], [2.572, 4.368, 8.224], [9.182, 1.762, 11.256], [0.045, -0.014, 9.286], [0.082, 6.664, 11.514], [7.391, 8.99, 10.586], [10.41, 6.859, 5.402], [6.64, 9.329, 15.406], [3.802, 6.824, 6.578], [8.003, 2.449, 10.374], [9.294, 2.764, 6.467], [7.723, 4.89, 9.706], [5.089, 1.95, 6.195], [7.846, 7.957, 11.737], [3.686, 8.204, 12.117], [7.906, 3.385, 9.068], [3.545, 3.187, 12.117], [3.947, 0.714, 8.096], [4.919, 5.732, 16.658], [9.305, 6.053, 7.618], [3.027, 4.077, 9.747], [6.349, 5.993, 7.573], [3.796, 5.65, 12.998], [3.23, 4.148, 13.356], [7.565, 9.588, 9.067], [6.233, 4.165, 5.636], [8.552, 0.623, 12.181], [6.339, 5.727, 5.966], [6.504, 0.295, 8.841], [4.987, 0.666, 9.344], [4.118, 9.783, 11.936], [2.498, 0.951, 5.951], [7.126, 8.416, 8.048], [6.422, 2.822, 6.504], [9.533, 4.225, 5.742], [9.414, 7.769, 11.645], [5.675, 6.851, 9.771], [5.419, 4.518, 10.887], [5.263, 9.982, 13.091], [5.906, 7.376, 8.278], [1.336, 2.626, 18.955], [8.236, 2.681, 18.899], [6.313, 1.574, 18.79], [8.347, 7.013, 22.687], [8.451, 8.136, 15.674], [1.343, 8.268, 21.102], [3.032, 9.284, 19.514], [1.346, 0.293, 21.297], [3.096, 9.68, 21.586], [4.845, 8.268, 21.104], [6.893, 5.421, 17.52], [-0.401, 5.864, 23.11], [3.095, 3.057, 23.057], [8.346, 5.541, 21.301], [-0.404, 8.303, 23.059], [4.844, 3.017, 21.101], [6.592, 3.056, 23.056], [6.595, 8.306, 23.062], [3.097, 0.617, 23.111], [1.833, 9.735, 15.127], [1.374, 4.077, 17.5], [6.695, 9.403, 19.481], [3.096, 4.428, 21.586], [-0.404, 9.678, 21.589], [-0.236, 6.85, 19.259], [4.291, 3.903, 14.607], [-0.404, 3.055, 23.055], [6.595, 0.616, 23.115], [1.346, 3.018, 21.101], [1.48, 6.568, 17.164], [-0.31, 4.141, 19.487], [3.096, 5.866, 23.113], [6.552, 4.154, 19.219], [8.345, 8.268, 21.104], [4.848, 0.292, 21.297], [9.958, 0.106, 17.728], [8.587, 4.158, 17.562], [4.845, 5.542, 21.298], [3.197, 4.271, 19.416], [6.595, 9.679, 21.591], [0.817, 8.98, 17.351], [1.347, 7.013, 22.684], [4.648, 2.63, 19.106], [8.652, 6.694, 17.356], [6.523, 0.122, 17.249], [8.345, 0.292, 21.302], [4.922, 9.509, 17.484], [4.846, 1.764, 22.684], [5.681, 1.387, 15.972], [8.346, 1.764, 22.686], [4.845, 7.014, 22.687], [6.594, 5.867, 23.111], [3.021, 1.609, 19.24], [4.856, 8.335, 19.006], [6.503, 6.959, 18.79], [-0.404, 0.616, 23.111], [1.347, 1.765, 22.684], [-0.262, 7.506, 15.077], [9.97, 9.442, 19.443], [1.512, 8.014, 18.972], [6.594, 4.429, 21.586], [8.337, 1.287, 17.416], [-0.403, 4.429, 21.585], [1.102, 1.223, 17.153], [6.605, 4.005, 15.946], [6.811, 4.566, 13.61], [8.348, 7.997, 19.069], [1.348, 5.543, 21.294], [-0.238, 5.363, 17.887], [3.092, 8.307, 23.056], [8.345, 3.018, 21.102], [3.135, 5.273, 17.624], [9.451, 4.276, 14.759], [4.078, 3.306, 17.243], [9.966, 2.73, 12.313], [10.081, 1.613, 19.161], [2.655, 7.28, 14.661], [3.348, 6.901, 18.786], [0.132, 9.978, 12.991], [1.599, 0.924, 15.466], [1.32, 9.303, 11.958], [8.256, 9.197, 17.435], [5.162, 7.492, 14.042], [5.794, 5.526, 14.761], [9.323, 10.045, 15.375], [-0.002, 4.007, 13.361], [8.024, 1.888, 14.423], [7.105, 6.548, 15.47], [7.503, 8.496, 13.266], [7.82, 3.542, 14.7], [1.304, 8.067, 15.702], [9.416, 0.668, 13.916], [0.34, 1.701, 14.546], [4.424, 2.502, 15.729], [1.356, 7.402, 12.154], [3.07, 1.702, 15.021]]}, "run_times": ["melt and quench of 2 cells with the learned potential PET-MAD, 64 runs (168 atoms): 2,103 to 5,665 s each on 4 vCPUs (AMD EPYC, Intel Xeon).", "r²SCAN relaxation, 126 runs (168 atoms): 106 to 608 s each on 16 vCPUs (AMD EPYC, Intel Xeon).", "HSE06 single point, 4 runs (168 atoms): 455 to 755 s each on 16 vCPUs (AMD EPYC)."]}